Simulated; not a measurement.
{"formula": "C10H22Cl2CuN2O8S2", "space_group": "P-1", "property": "relaxed structure and formation energy", "method": {"name": "r²SCAN+rVV10", "program": "dft", "known_error": "On molecular and organic crystals with hydrogen in our tests, none with a Hubbard U, it put 14 formation energies 0.1 eV per atom below their measured enthalpies, and made volumes 5% too small, on average. Its competing phases and elements may have used any of our builds. Put on one zero, their energies agreed within 0.13 meV per atom in nine of ten, but about one magnetic run in fifty ended in another state."}, "notes": ["The hull is built from a list of measured and predicted phases of these elements, in the same method. Most of those were relaxed by a learned potential and then loosely by DFT, which in a few left the potential's cell as it was.", "In our tests the cohesive energies of 22 transition metals missed by 0.4 eV per atom on average, and a compound carries its elements' errors in proportion.", "The formation energy leaves out zero-point energy, which matters with so much hydrogen, and in our tests those of compounds rich in N–H bonds lay 0.06 to 0.19 eV per atom below their measured enthalpies.", "The cohesive energy is relative to free atoms, and not to free molecules.", "An organic compound can lie far above the hull and still keep, since its bonds change only over high barriers.", "The groups are judged by their atoms' distances, and leave out bonds to metals.", "A label such as H1 counts that element's sites, in the structure's order.", "Our list of phases has no other structure of this formula, so none was compared.", "Without a U, the gap in r²SCAN+rVV10 of a compound with moments on an open d shell can be several times too narrow.", "r²SCAN+rVV10 can choose the wrong magnetic order, or give one to a crystal that really has none."], "caution": "Some of these results are doubtful; see the notes after them.", "structure": {"cell": {"a": 6.844, "b": 8.028, "c": 9.39, "alpha": 98.33, "beta": 111.37, "gamma": 110.43}, "sites": [["N", "2i", 0.2528, 0.242, 0.1738], ["H", "2i", 0.0227, 0.0734, 0.6655], ["H", "2i", 0.0537, 0.3335, 0.3636], ["H", "2i", 0.1941, 0.2617, 0.522], ["H", "2i", 0.2031, 0.9769, 0.6252], ["H", "2i", 0.1868, 0.3371, 0.1518], ["H", "2i", 0.3109, 0.3245, 0.9159], ["H", "2i", 0.3647, 0.1354, 0.3628], ["H", "2i", 0.4225, 0.697, 0.035], ["H", "2i", 0.4638, 0.3792, 0.421], ["H", "2i", 0.4228, 0.5466, 0.783], ["H", "2i", 0.4324, 0.7697, 0.7868], ["Cu", "1a", 0, 0, 0], ["C", "2i", 0.085, 0.9661, 0.6799], ["C", "2i", 0.1172, 0.2289, 0.3912], ["C", "2i", 0.3115, 0.2468, 0.3436], ["C", "2i", 0.418, 0.2598, 0.9791], ["C", "2i", 0.4701, 0.3035, 0.1547], ["O", "2i", 0.0255, 0.4911, 0.8361], ["O", "2i", 0.1744, 0.8172, 0.1642], ["O", "2i", 0.1909, 0.7596, 0.4083], ["O", "2i", 0.3869, 0.6542, 0.2808], ["S", "2i", 0.2515, 0.0078, 0.8923], ["Cl", "2i", 0.1815, 0.6849, 0.255]], "relaxed_in": "r²SCAN+rVV10", "before_relaxation": {"source": "a measured one from the Crystallography Open Database", "space_group": "P-1", "cell": {"a": 6.944, "b": 8.158, "c": 9.443, "alpha": 98.39, "beta": 111.36, "gamma": 110.45}, "sites": [["N", "2i", 0.248, 0.2382, 0.1702], ["H", "2i", 0.0268, 0.057, 0.6647], ["H", "2i", 0.0513, 0.3151, 0.3516], ["H", "2i", 0.1777, 0.2647, 0.5057], ["H", "2i", 0.1852, 0.9714, 0.6265], ["H", "2i", 0.1955, 0.3274, 0.1529], ["H", "2i", 0.3272, 0.3182, 0.9243], ["H", "2i", 0.3505, 0.1454, 0.3613], ["H", "2i", 0.4386, 0.7045, 0.0311], ["H", "2i", 0.4409, 0.3639, 0.4116], ["H", "2i", 0.4414, 0.5666, 0.792], ["H", "2i", 0.4437, 0.7638, 0.7929], ["Cu", "1a", 0, 0, 0], ["C", "2i", 0.0862, 0.9637, 0.6811], ["C", "2i", 0.1124, 0.2276, 0.3874], ["C", "2i", 0.3058, 0.2456, 0.341], ["C", "2i", 0.4164, 0.2553, 0.9791], ["C", "2i", 0.4659, 0.2991, 0.154], ["O", "2i", 0.0297, 0.4751, 0.8292], ["O", "2i", 0.1768, 0.817, 0.1612], ["O", "2i", 0.206, 0.7747, 0.4083], ["O", "2i", 0.3707, 0.6475, 0.274], ["S", "2i", 0.2509, 0.007, 0.8937], ["Cl", "2i", 0.1812, 0.6912, 0.2547]]}}, "values": {"formation_energy_eV_per_atom": -0.184, "energy_above_hull_meV_per_atom": 531, "cohesive_energy_eV_per_atom": 3.88, "band_gap_eV": 1.09, "gap_is_direct": false, "least_direct_gap_eV": 2.53, "density_g_per_cm3": 1.93, "volume_Å3_per_atom": 9.1, "magnetic_order": "ferromagnetic", "kind_of_order_is_decided_in_this_method": false, "net_moment_μB_per_formula_unit": 1.0, "covalent_groups_of_non_metals_per_formula_unit": {"C10H22N2S2": 1, "ClO4": 2}, "dimensions_of_bonding": 0, "is_polar": false, "nearest_neighbours_Å": {"N–H": 1.02, "H–C": 1.09, "O–Cl": 1.45, "C–S": 1.81, "N–Cu": 2.03}, "neighbours": {"N": "1 H at 1.02 Å, 2 C at 1.48 and 1.49 Å (C–N–C 109°) and 1 Cu at 2.03 Å", "H1, H2, H3, H4, H6, H7, H8, H9, H10 and H11": "1 C at 1.09 Å", "H5": "1 N at 1.02 Å, facing 1 O at 2.30 Å (N–H···O 125°)", "Cu": "2 N at 2.03 Å (180° apart), 2 S at 2.28 Å and 2 O at 2.55 Å", "C1 and C4": "2 H at 1.09 Å (110° apart), 1 C at 1.51 to 1.52 Å and 1 S at 1.81 Å (C–C–S 106 to 109°)", "C2": "2 H at 1.09 Å (106° apart) and 2 C at 1.52 Å (C–C–C 115°)", "C3 and C5": "2 H at 1.09 Å (107 to 108° apart), 1 N at 1.48 to 1.49 Å and 1 C at 1.51 to 1.52 Å (N–C–C 111 to 115°)", "O1, O3 and O4": "1 Cl at 1.45 Å", "O2": "1 Cl at 1.46 Å and 1 Cu at 2.55 Å (Cl–O–Cu 157°)", "S": "2 C at 1.81 Å (105° apart) and 1 Cu at 2.28 Å", "Cl": "4 O (3 at 1.45 and 1 at 1.46 Å)"}, "lowest_mixture_of_other_formulas": [{"formula": "H2O", "space_group": "R-3", "share_of_atoms": 0.447, "formation_energy_eV_per_atom": -1.067, "structure_is_from": "the Materials Project"}, {"formula": "NH4Cl", "space_group": "P-43m", "share_of_atoms": 0.255, "formation_energy_eV_per_atom": -0.706, "structure_is_from": "the Materials Project"}, {"formula": "C", "share_of_atoms": 0.202}, {"formula": "CuS2", "space_group": "Pnnm", "share_of_atoms": 0.064, "formation_energy_eV_per_atom": -0.214, "structure_is_from": "the Materials Project"}, {"formula": "CO2", "space_group": "Pa-3", "share_of_atoms": 0.032, "formation_energy_eV_per_atom": -1.384, "structure_is_from": "the Materials Project"}], "energy_above_that_mixture_meV_per_atom": 531}, "measured": ["Measured at 100 K: a = 6.944 Å, b = 8.158 Å, c = 9.443 Å, α = 98.39°, β = 111.36° and γ = 110.45° (Walker et al., Dalton transactions, 2015; COD 7037078). The relaxed volume is 3.5% smaller. In the measured cell, the relaxed fractional coordinates put every atom within 0.17 Å of its measured place.", "Measured: volume 9.43 Å³/atom (100 K, diffraction)."], "notes_on_the_results": {"notes": ["DFT reaches this structure both by itself and after a learned potential has taken the relaxation's first steps. No distortion of lower symmetry was looked for, except any that an order of spins or orbitals brings, so the crystal may be unstable against one.", "Another state ties with parallel spins, which are shown by convention.", "The lowest orders that were compared lie within 1 meV per magnetic atom of each other, so in this method the crystal would order only below about 10 K, if at all, unless other pairs of spins couple more strongly.", "Through its 2 N, 2 O and 2 S, Cu shares corners with 2 Cl. Through its 4 O, Cl shares a corner with 1 Cu. That count leaves out C.", "The strongest bonds, judged by their lengths, form separate CuC₁₀N₂H₂₂S₂ and ClO₄ groups, and the shortest contact between those is H–H at 2.04 Å. That joins two of one kind of part, and not parts of different kinds. Between atoms other than H it is Cu–O at 2.55 Å.", "The formation energy is relative to N₂ molecules, H₂ molecules, fcc Cu, graphite, O₂ molecules, orthorhombic S₈ and Cl₂ molecules.", "The magnetic order is undecided, since the lowest states are too close to rank with confidence.", "The gap depends on the order: in r²SCAN+rVV10 and on the same k-points, another state, with opposed spins and no net moment, has a gap that is 0.06 eV wider.", "The band gap runs from the top of the valence bands at the zone-boundary point k = (0.5, 0, 0) in the majority spin to the bottom of the conduction bands at Γ in the other. The least direct gap within one spin lies at a point near k = (0.2, 0.36, −0.57). Here k is in the reciprocal axes of the conventional cell."]}, "run_times": {"relaxation_and_ground_state": ["The learned potential PET-MAD, first guess at the structure, which DFT may not use (47 atoms): 53 s on 4 vCPUs (AMD EPYC).", "r²SCAN+rVV10 single point, 17 runs: from 6 s (47 atoms, 18 k-points, light settings) to 21 s (94 atoms, 12 k-points, spin-polarised, light settings) on 16 vCPUs (AMD EPYC), summing to 3.5 min.", "r²SCAN+rVV10 relaxation, 4 runs (spin-polarised): from 23 s (47 atoms, 18 k-points, 8 steps) to 50 s (47 atoms, 24 k-points, 12 steps) on 16 vCPUs (AMD EPYC), summing to 2.6 min.", "r²SCAN+rVV10 single point with band energies, 2 runs (47 atoms, 100 k-points, spin-polarised): 38 s (bands at 29 k-points) and 75 s (bands at 106 k-points) on 16 vCPUs (AMD EPYC).", "Together these used 2.2 vCPU-hours."]}}